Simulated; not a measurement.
{"formula": "NaMnF3", "space_group": "Pnma", "property": "lattice thermal conductivity", "of": {"temperature_K": 600}, "method": {"name": "the phonons' Boltzmann equation with three-phonon, four-phonon and isotope scattering but none by spins, and wave-like tunnelling between branches, on forces from r²SCAN+U", "program": "The DFT code, phono3py 4.13 and FourPhonon 1.3, with our own scripts for the force constants", "known_error": "In our tests near 300 K, some in PBEsol, crystals that were too anharmonic for this method or had imaginary modes came out at 0.3 to 4 times the measured value."}, "notes": ["The forces are those of the antiferromagnetic state that was calculated, at 0 K. Heat that the spins carry is left out, and so is their scattering of phonons. That scattering would lower the lattice's part, above all where the spins are disordered. In our test at 300 K, MnF₂, MnO and MnTe, and NiO and Fe₂O₃ with a U, came out at 0.7 to 1.4 times their measured conductivities, but Cr₂O₃ at 3.4 times.", "An element's sites are numbered in the order in which the structure lists them.", "Wavevectors q are in the reciprocal axes of the conventional cell.", "The remaining notes are on the crystal's structure and ground state.", "In our tests on five chlorides and bromides, the gap in r²SCAN with a U was up to 1.5 eV too narrow. We have tested no fluoride, whose gap may be several eV too narrow.", "r²SCAN+U can choose the wrong magnetic order, or give one to a crystal that really has none."], "caution": "Some of these results are doubtful; see the notes after them.", "values": {"conductivity_W_per_m_K": null}, "structure": {"cell": {"a": 5.756, "b": 7.968, "c": 5.506}, "sites": [["Na", "4c", 0.0616, 0.25, 0.5182], ["Mn", "4a", 0, 0, 0], ["F", "4c", 0.4428, 0.25, 0.3757], ["F", "8d", 0.1951, 0.5656, 0.3098]], "relaxed_in": "r²SCAN+U (U = 1.7 eV on Mn)", "starting_structure": "a measured one from the Crystallography Open Database"}, "ground_state": {"method": "r²SCAN+U", "program": "dft", "energy_above_hull_meV_per_atom": 0, "magnetic_order": "antiferromagnetic"}, "notes_on_the_results": {"notes": ["The conductivity isn't settled, since in displacements as large as thermal motion's at 600 K the cubic forces are 35.7% of the harmonic ones, and we trust force constants of the lattice at rest only up to 30%. The fitted force constants give no imaginary phonon.", "Its phonons' widths are on average 36.2% of their frequencies, counting none as over 100%, where we trust this perturbation theory only up to 8%. Without four-phonon scattering, whose calculated rates are unsure once they are so high, the mean width would be 16.4%. The solution itself came to 1.03 W/(m K), as a mean over directions. That and the figures below may be far off, and count as no values. In our tests, crystals that were too anharmonic mostly came out at 0.4 to 0.9 times their measured conductivities, but CuI at 4 times. The force constants were fitted to the forces in 70 randomly displaced supercells, with Born charges found by perturbation theory with PBEsol+U, on the crystal as relaxed in that, with a U of 3.9 eV on Mn.", "By direction, the solution came to 1.01 W/(m K) along a, 1.05 along b and 1.02 along c.", "The heat capacity is 3.18 MJ/(m³ K). In displacements as large as classical thermal motion's, the cubic forces are 36% of the harmonic ones. The strongest bonds set that figure, which says little of a loosely held atom. Over all the modes, most of which carry little heat, the phonons' widths are on average 36.2% of their frequencies, and would be 16.4% without four-phonon scattering. Four-phonon collisions make 46% of the scattering of those that carry the heat.", "Half of the heat is carried by phonons below 162 cm⁻¹, and nine tenths below 357, in a spectrum that reaches 492. Half is carried by free paths of over 0.24 nm, in modes that hold 7.3% of the heat capacity. Half is carried by phonons that are faster than 1.9 km/s, and half by those that live longer than 0.15 ps. These medians follow whichever modes still carry the heat, so more scattering can raise them.", "By frequency, in steps of 50 cm⁻¹ from zero, the shares of the heat are 30, 9, 8, 14, 8, 7, 13 and 8%, with 4% above 400. By branch, counted from the lowest at each wavevector, the first 6 carry 7, 17, 4, 9, 1 and 1%, and the other 54 together 63%.", "These are the 8 modes with the largest shares of the heat on this mesh of 315 wavevectors, each with its number of equivalent wavevectors, its frequency, speed and lifetime, and their joint share: branch 4 at q = (1/7, 0, 0), ×2, 49 cm⁻¹, 5.8 km/s, 1.4 ps, 4.3%; branch 4 at q = (0, 0, 1/9), ×2, 35 cm⁻¹, 5.1 km/s, 1.7 ps, 2.9%; branch 3 at q = (0, 1/5, 0), ×2, 45 cm⁻¹, 5.2 km/s, 1.0 ps, 2.6%; branch 2 at q = (1/7, 1/5, 1/9), ×8, 41 cm⁻¹, 2.8 km/s, 1.2 ps, 2.4%; branch 2 at q = (0, 1/5, 0), ×2, 23 cm⁻¹, 2.7 km/s, 3.5 ps, 2.4%; branch 2 at q = (0, 0, 1/9), ×2, 20 cm⁻¹, 3.0 km/s, 3.9 ps, 2.3%; branch 2 at q = (0, 1/5, 1/9), ×4, 30 cm⁻¹, 2.7 km/s, 2.0 ps, 2.1%; branch 2 at q = (1/7, 1/5, 0), ×4, 37 cm⁻¹, 2.9 km/s, 1.6 ps, 2.0%. The modes nearest Γ also stand for the longer waves that the mesh misses, so their shares, and those of the lowest frequencies, depend on the mesh. The four-phonon rates are sampled at random, so the lifetime and share of a mode that is scattered mostly that way can be far off.", "It would be 28% higher without four-phonon scattering, the same with one isotope of each element, and the same by relaxation times, which treat every collision as resisting the flow. Tunnelling between modes gives 78% of it, or 0.80 W/(m K), which is left out of the shares of the heat above. Our own correction for the longest sound waves, which phono3py's mesh samples poorly, gives 2% of the conductivity. In grains of 100 nm, whose walls scatter every phonon, it is 1.02 W/(m K), or 99% as much. That includes 0.80 W/(m K) of tunnelling, which was calculated again with the walls' scattering added to the modes' widths. Of the heat in those grains, tunnelling aside, half is carried below 165 cm⁻¹ and nine tenths below 357, and the lowest three branches carry 26%. With tunnelling, the conductivity within such a grain is 1.00 W/(m K) along a, 1.04 along b and 1.02 along c. Tunnelling isn't calculated again for the mean values without four-phonon scattering and with one isotope of each element, but is held at 0.80 W/(m K).", "By the fitted force constants, the lowest optical mode at Γ is 17 cm⁻¹, with 68% of its kinetic energy on F (68% on F2), 18% on Na and 13% on Mn; and the lowest mode of the waves that double the cell, at q = (1/2, 0, 1/2), is 35 cm⁻¹, moving the atoms mostly along b, with 54% of its kinetic energy on F (49% on F2), 28% on Na and 18% on Mn. Under 40 cm⁻¹ the fit can be off by tens of cm⁻¹, and can hide a weak instability. A mode can be low because its atoms are heavy, so these shares needn't show which atom is held most loosely.", "At 600 K its phonons are strongly damped. Heat then also shifts their frequencies, which is left out, and can change the value by a third or more.", "In its harmonic spectrum, by frozen waves, a mode at Γ or on the zone's boundary is too soft, beside the calculation's noise, to be sure of its frequency or that it's real."]}, "run_times": {"this_property": ["Drawing of randomly displaced supercells: 2 s on 4 vCPUs (AMD EPYC).", "r²SCAN+U single point, 74 runs (spin-polarised): from 11 s (60 atoms, 6 k-points) to 39 s (80 atoms, 2×2×2 k-mesh) on 16 vCPUs, summing to 27 min.", "PBEsol+U single point (20 atoms, 36 k-points, spin-polarised): 12 s on 4 vCPUs (AMD EPYC).", "PBEsol+U single point (20 atoms, 150 k-points, spin-polarised): 12 s on 16 vCPUs (AMD EPYC).", "PBEsol+U relaxation (20 atoms, 36 k-points, spin-polarised, 5 steps): 9 s on 16 vCPUs (AMD EPYC).", "PBEsol+U single point with band energies, 2 runs (20 atoms, 150 k-points, spin-polarised): 11 s (bands at 20 k-points) and 15 s (bands at 93 k-points) on 16 vCPUs (AMD EPYC).", "PBEsol+U DFPT permittivity and Born charges with their ground state (20 atoms, 36 k-points, further k-points of its own for the field's response, spin-polarised): 39 s on 16 vCPUs (AMD EPYC).", "phono3py and FourPhonon, phonon Boltzmann transport with three-phonon scattering and randomly sampled four-phonon processes, after a fit of force constants to given forces (20 atoms, 315 three-phonon q-points): 4.6 min on 16 vCPUs (AMD EPYC).", "Together these used 8.9 vCPU-hours."]}}